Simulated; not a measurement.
{"formula": "SrMg3Rh2", "space_group": "P6/mmm", "property": "orbital make-up of the electronic states", "method": {"name": "r²SCAN, with Löwdin's projections of the states", "program": "our DFT code", "known_error": "In our tests on 61 crystals, our DFT code and VASP agreed within 0.05 eV on a centre and 1 point on a share nine times in ten, but another choice of orbitals often changes a share by 10 to 60% of itself, and typically moves a centre by 0.1 eV, or by 0.3 for an early metal's d and 0.7 for a metal's p."}, "notes": ["Our DFT code projects the states on free atoms' orbitals, made orthogonal by Löwdin's method, and our own script averages over energy, so counts and shares are approximate.", "A shell's centre is the mean energy of the middle 80% of its filled states, over all its element's atoms, and its marks are the means around their 10% and 90% points. Its count includes its share of the bonds, so a formally empty shell has one too.", "Energies are from the Fermi level, and states are counted down to −12 eV. A shell may have gaps between its marks, so its centre is a mean and needn't be a level. Weight in a distant band can pull a mark far out, and the centre too.", "Densities of states are of both spins, and are converged to about 5%, except beside narrow peaks and in dips. Those at the Fermi level are averaged over about 0.1 eV, so beside a steep edge they take in its tail.", "The empty d shell of Sr is projected on for the shares, and not for the counts.", "The d shell of Sr is wide enough to take in part of the neighbours' states, so its weight at the Fermi level can be too high."], "caution": "Some of these results are doubtful; see the notes after them.", "values": {"filled_shells": {"Rh 4d": {"electrons_per_atom": 9.0, "centre_eV": -1.77, "lower_mark_eV": -2.9, "upper_mark_eV": -0.8}}, "states_at_the_fermi_level_per_eV_per_atom": 0.4, "mean_states_per_eV_per_atom_in_ranges_from_the_fermi_level": {"−1.5 to 0 eV": 1.0, "−0.3 to 0 eV": 0.46, "0 to 0.3 eV": 0.36, "0 to 1.5 eV": 0.47}, "shares_at_the_fermi_level_percent": {"Rh 4d": 34, "Sr 4d": 14, "the rest": 52}, "states_at_the_fermi_level_per_eV_per_atom_of_its_element": {"Sr 4d": 0.34, "Rh 4d": 0.4}}, "structure": {"cell": {"a": 10.063, "c": 4.274}, "sites": [["Sr", "1a", 0, 0, 0], ["Sr", "2d", "1/3", "2/3", 0.5], ["Mg", "3f", 0.5, 0, 0], ["Mg", "6k", 0.2897, 0, 0.5], ["Rh", "6l", 0.1813, 0.3626, 0]], "relaxed_in": "r²SCAN", "starting_structure": "a calculated one from the Alexandria database"}, "ground_state": {"method": "r²SCAN", "program": "our DFT code", "energy_above_hull_meV_per_atom": 31, "magnetic_order": "none"}, "notes_on_the_results": {"notes": ["Within 1.5 eV of the Fermi level the density of states, per eV and atom and averaged over about 0.1 eV, is highest (2.24) at −1.30 eV. It stays above half of that from −2.58 to −1.07 eV, which reaches beyond those 1.5 eV. Within 1.5 eV of the Fermi level it is lowest (0.35) at +0.20 eV.", "The rest of the states lies in shells that aren't named, such as most elements' outer s, or in no orbital, as between the atoms. At the Fermi level it is so large that the named shells are a poor description. Most metals' empty p shells aren't projected on, so their neighbours' counts and shares take in part of that weight."]}, "run_times": {"this_property": ["Our DFT code, r²SCAN single point with density of states, 2 runs (18 atoms, 128 k-points, 960-point k-mesh for the density of states): 28 to 34 s each on 16 vCPUs (AMD EPYC).", "Of these, the runs added for the analysis of the shells (methods run: r²SCAN) used 9.1 vCPU-minutes.", "Of these, the runs added for the analysis of the Fermi level (methods run: r²SCAN) used 7.5 vCPU-minutes.", "A calculation may also rest on runs that weren't added for it."]}}